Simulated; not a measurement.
{"formula": "Zr10CrSb5", "space_group": "I422", "property": "Bader charges", "method": {"name": "r²SCAN, with Bader's analysis of the density", "program": "our DFT code", "known_error": "In our tests on over 100 crystals, our DFT code's and VASP's mean charges of an element differed by 0.01 e in the median, and by about 0.3 e at most, in perchlorates, where our DFT code's match a calculation with all the electrons."}, "notes": ["Sites are numbered by element in the order of the structure's list, and are given only where an element's atoms differ by 0.05 e or more.", "A Bader charge is not an oxidation state: in a salt it's usually smaller, and in an alloy it also counts how the atoms share the space.", "Our own script averages the atoms' charges, and gives any maximum of the density on a bond between two like atoms of a non-metal or metalloid to those atoms.", "Electrons between the atoms, as in an electride, count as an atom's unless the density has a maximum there.", "The values leave out spin–orbit coupling.", "The remaining notes are on the crystal's structure and ground state.", "r²SCAN puts the magnetic metals Cr, Fe and Co too low in energy beside many of their compounds, so one that has been made can seem unstable, most of all where that element is among its competing phases.", "r²SCAN can give a metal moments that are too large, or that the real one lacks, and can choose the wrong order."], "values": {"mean_charges_e": {"Zr": 0.95, "Cr": -0.9, "Sb": -1.73}, "charges_of_unlike_sites_e": {"Zr1": 0.83, "Zr2": 0.99, "Sb1": -1.79, "Sb2": -1.71}, "mean_basin_volumes_Å3": {"Zr": 18.0, "Cr": 19.7, "Sb": 30.2}}, "structure": {"cell": {"a": 11.192, "c": 5.59}, "sites": [["Zr", "4c", 0, 0.5, 0], ["Zr", "16k", 0.0775, 0.2173, 0.7586], ["Cr", "2a", 0, 0, 0], ["Sb", "2b", 0, 0, 0.5], ["Sb", "8j", 0.3373, 0.8373, 0.25]], "relaxed_in": "r²SCAN", "starting_structure": "a calculated one from the Materials Project"}, "ground_state": {"method": "r²SCAN", "program": "our DFT code", "energy_above_hull_meV_per_atom": 17, "magnetic_order": "antiferromagnetic"}, "run_times": {"this_property": ["Our DFT code, r²SCAN single point with Bader charges (32 atoms, 160 k-points, spin-polarised): 4.4 min on 16 vCPUs (AMD EPYC)."]}}